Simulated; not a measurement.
{"formula": "Ba2MnPtO6", "space_group": "P-3m1", "property": "refractive index and optical absorption", "method": {"name": "r²SCAN+U by independent particles, moved to HSE06's gap, without excitons, local fields, phonons or spin–orbit coupling", "program": "dft", "known_error": "We have no test on magnets, and in our tests on 54 other crystals with direct gaps over 1.2 eV, it missed the refractive index measured below the gap by 3% on average."}, "notes": ["In a magnet one shift for all transitions is crude, and those within an ion's own shell, which colour many such crystals, are missing. If p, d or f levels of Pt form a band edge, spin–orbit coupling mixes them, which can brighten a weak or forbidden transition, though not one that parity forbids, and can shrink the spread between polarisations.", "Spin–orbit coupling, which is left out, narrows the band gap by an estimated 0.08 eV, and may move the onsets by as much.", "The onsets share the error of HSE06's gap. In our tests on 44 magnetic insulators of 3d metals, HSE06 missed the measured gap, mostly an edge of absorption, by 0.7 eV on average, and was usually too wide.", "The remaining notes are on the crystal's structure and ground state.", "In our tests on oxides, the gap in r²SCAN with a U missed measured ones by 0.5 eV on average, and was about as often too wide as too narrow.", "r²SCAN+U can choose the wrong magnetic order, or give one to a crystal that really has none."], "caution": "Some of these results are doubtful; see the notes after them.", "values": {"refractive_index_at_long_wavelengths": 2.21, "electronic_permittivity": 4.88, "refractive_index_at_589_nm": 2.3, "refractive_index_at_589_nm_by_polarisation": {"across c": 2.18, "along c": 2.5}, "birefringence_at_long_wavelengths": 0.275, "birefringence_at_589_nm": 0.32, "abbe_number": 18, "onset_of_direct_absorption_at_1_per_μm_eV": 3.6, "onset_above_band_gap_eV": 0.06, "onset_of_direct_absorption_at_10_per_μm_eV": 4.07, "direct_absorption_at_589_nm_per_μm": 0, "efficiency_of_an_ideal_solar_cell_0.5_μm_thick_by_direct_absorption_percent": 0.9}, "structure": {"cell": {"a": 5.712, "c": 5.12}, "sites": [["Ba", "2d", "1/3", "2/3", 0.2364], ["Mn", "1a", 0, 0, 0], ["Pt", "1b", 0, 0, 0.5], ["O", "6i", 0.1511, 0.8489, 0.7667]], "relaxed_in": "r²SCAN+U (U = 1.7 eV on Mn)", "starting_structure": "a calculated one from the Alexandria database"}, "ground_state": {"method": "r²SCAN+U", "program": "dft", "energy_above_hull_meV_per_atom": 16, "magnetic_order": "antiferromagnetic"}, "notes_on_the_results": {"notes": ["Every transition is moved up by 1.11 eV, which makes the least direct gap 3.57 eV, as in HSE06. The band gap in HSE06 is 3.54 eV, and without phonons nothing is absorbed between the two.", "The transition across r²SCAN+U's least direct gap is weak: its Kane energy 2|p|²/m is 0.16 eV, as a mean over polarisations (0.24 across c and 0.01 along c). The first transition at that point whose mean Kane energy is 1 eV or more lies 1.94 eV higher.", "Some polarisation reaches 1 per μm at 3.57 eV, and at 3.78 eV all of them do, a spread of 0.21 eV. By axis, it is first reached at 3.59 eV across c and 3.78 eV along c.", "Up to 11 eV, the mean ε₂, smoothed, has 5 peaks, of which the lowest in energy and the most prominent are 2.6 at 4.2 eV, 6.6 at 5.5 eV, 6.5 at 6.5 eV and 4.0 at 8.1 eV.", "The order of its spins splits polarisations that the given structure makes alike, so the spread of the onsets is unsure, and the birefringence may owe something to that order."]}, "run_times": {"this_property": ["HSE06 single point with band energies (20 atoms, 30 k-points, bands at 7 k-points, spin-polarised): 66 s on 16 vCPUs (AMD EPYC).", "r²SCAN+U single point with independent-particle optics, 2 runs (20 atoms, 192 k-points, spin-polarised): 43 s (1 k-point for the optics, 69 empty bands) and 32 min (102 empty bands) on 16 vCPUs (AMD EPYC).", "Together these used 9.1 vCPU-hours."]}}